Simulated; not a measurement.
{"series": "Ions by the loss of H from PHX2, in the gas", "what_changes": "the ligand X", "about": "These values are gathered from the members' own records, and the series may have further members that aren't given here. A pair of members is compared in the methods that have both. The methods disagree on it if two put it in opposite orders, each by more than any stated margin, and it's otherwise too close to tell if one is within that margin. Signs are counted likewise. A percentage is null where the mean size is within the margin. Agreement between methods doesn't show that they're right.", "quantities": [{"quantity": "the threshold at 0 K of dissociative attachment, with the electron on what is lost, in eV", "methods_and_checks": ["A threshold is the least energy that an electron has to bring for the parts at rest, with no barrier or resonance calculated, and a negative one means that the step gives out energy. Single points in PySCF, in a triple-zeta basis with diffuse functions (quadruple zeta for CCSD(T)), on ωB97X-D3(BJ) structures, with a shared spin–orbit shift and, unless the value is vertical, zero-point energy. A member may never have been made. Each ion has the lowest form that any start reached. Other isomers weren't searched for, and may lie lower. Thresholds of attachment aren't checked against measurements."], "members": [{"member": "e⁻ + PHMe2 → PMe2 + H⁻ (X = Me)", "ωB97M-V": 2.63, "PBE0-D3(BJ)": 2.65, "r²SCAN-D4": 2.54, "B2GP-PLYP-D3(BJ)": 2.77, "CCSD(T)": 2.66}, {"member": "e⁻ + PHF2 → PF2 + H⁻ (X = F)", "ωB97M-V": 2.39, "PBE0-D3(BJ)": 2.41, "r²SCAN-D4": 2.32, "B2GP-PLYP-D3(BJ)": 2.55, "CCSD(T)": 2.46}, {"member": "e⁻ + PHCl2 → PCl2 + H⁻ (X = Cl)", "ωB97M-V": 2.3, "PBE0-D3(BJ)": 2.32, "r²SCAN-D4": 2.21, "B2GP-PLYP-D3(BJ)": 2.44, "CCSD(T)": 2.34}, {"member": "e⁻ + PHBr2 → PBr2 + H⁻ (X = Br)", "ωB97M-V": 2.3, "PBE0-D3(BJ)": 2.32, "r²SCAN-D4": 2.2, "B2GP-PLYP-D3(BJ)": 2.44, "CCSD(T)": 2.34}, {"member": "e⁻ + PH(NHMe)2 → P(NHMe)2 + H⁻ (X = NHMe, methylamido)", "ωB97M-V": 2.54, "PBE0-D3(BJ)": 2.57, "r²SCAN-D4": 2.45, "B2GP-PLYP-D3(BJ)": 2.69, "CCSD(T)": 2.58}, {"member": "e⁻ + PH(NEtMe)2 → P(NEtMe)2 + H⁻ (X = NEtMe, ethylmethylamido)", "ωB97M-V": 2.48, "PBE0-D3(BJ)": 2.51, "r²SCAN-D4": 2.38, "B2GP-PLYP-D3(BJ)": 2.64, "CCSD(T)": 2.54}, {"member": "e⁻ + PH(NEt2)2 → P(NEt2)2 + H⁻ (X = NEt2, diethylamido)", "ωB97M-V": 2.44, "PBE0-D3(BJ)": 2.47, "r²SCAN-D4": 2.33, "B2GP-PLYP-D3(BJ)": 2.59}], "agreement": {"margin": 0.05, "all methods": {"on_each_member's_sign": {"agree": 7, "disagree": 0}, "on_each_pair's_order": {"agree": 17, "disagree": 0, "too_close_to_tell": 4}}, "PBE0-D3(BJ) against ωB97M-V": {"on_each_member's_sign": {"agree": 7, "disagree": 0}, "on_each_pair's_order": {"agree": 18, "disagree": 0, "too_close_to_tell": 3}, "mean_difference": 0.0243, "mean_absolute_difference_as_percent_of_the_mean_size": 1.0, "mean_absolute_difference_in_changes_between_members_as_percent_of_their_mean_size": 3.8}, "r²SCAN-D4 against ωB97M-V": {"on_each_member's_sign": {"agree": 7, "disagree": 0}, "on_each_pair's_order": {"agree": 18, "disagree": 0, "too_close_to_tell": 3}, "mean_difference": -0.0929, "mean_absolute_difference_as_percent_of_the_mean_size": 3.8, "mean_absolute_difference_in_changes_between_members_as_percent_of_their_mean_size": 9.6}, "B2GP-PLYP-D3(BJ) against ωB97M-V": {"on_each_member's_sign": {"agree": 7, "disagree": 0}, "on_each_pair's_order": {"agree": 17, "disagree": 0, "too_close_to_tell": 4}, "mean_difference": 0.149, "mean_absolute_difference_as_percent_of_the_mean_size": 6.1, "mean_absolute_difference_in_changes_between_members_as_percent_of_their_mean_size": 7.1}, "CCSD(T) against ωB97M-V": {"on_each_member's_sign": {"agree": 6, "disagree": 0}, "on_each_pair's_order": {"agree": 13, "disagree": 0, "too_close_to_tell": 2}, "mean_difference": 0.0467, "mean_absolute_difference_as_percent_of_the_mean_size": 1.9, "mean_absolute_difference_in_changes_between_members_as_percent_of_their_mean_size": 10.6}}}, {"quantity": "the threshold at 0 K of dissociative ionisation, in eV", "methods_and_checks": ["A threshold is the least energy that an electron has to bring for the parts at rest, with no barrier or resonance calculated, and a negative one means that the step gives out energy. Single points in PySCF, in a triple-zeta basis with diffuse functions (quadruple zeta for CCSD(T)), on ωB97X-D3(BJ) structures, with a shared spin–orbit shift and, unless the value is vertical, zero-point energy. A member may never have been made. Each ion has the lowest form that any start reached. Other isomers weren't searched for, and may lie lower. The check that follows covers only the members that are marked as within it. On 16 measured thresholds of dissociative ionisation (of halomethanes, three hydrides and three carbonyls), ωB97M-V is off by a mean of 0.25 eV (2.1%), which passes the limit of 3% that was set beforehand, as do its trends."], "members": [{"member": "e⁻ + PHMe2 → PMe2⁺ + H + 2 e⁻ (X = Me)", "ωB97M-V": 11.16, "PBE0-D3(BJ)": 11.21, "r²SCAN-D4": 11.26, "B2GP-PLYP-D3(BJ)": 11.2, "CCSD(T)": 11.33}, {"member": "e⁻ + PHF2 → PF2⁺ + H + 2 e⁻ (X = F)", "ωB97M-V": 11.88, "PBE0-D3(BJ)": 12.02, "r²SCAN-D4": 12.03, "B2GP-PLYP-D3(BJ)": 11.93, "CCSD(T)": 12.0}, {"member": "e⁻ + PHCl2 → PCl2⁺ + H + 2 e⁻ (X = Cl)", "ωB97M-V": 11.56, "PBE0-D3(BJ)": 11.6, "r²SCAN-D4": 11.58, "B2GP-PLYP-D3(BJ)": 11.55, "CCSD(T)": 11.65}, {"member": "e⁻ + PHBr2 → PBr2⁺ + H + 2 e⁻ (X = Br)", "ωB97M-V": 11.43, "PBE0-D3(BJ)": 11.39, "r²SCAN-D4": 11.35, "B2GP-PLYP-D3(BJ)": 11.34, "CCSD(T)": 11.47}, {"member": "e⁻ + PH(NHMe)2 → P(NHMe)2⁺ + H + 2 e⁻ (X = NHMe, methylamido)", "ωB97M-V": 8.76, "PBE0-D3(BJ)": 8.77, "r²SCAN-D4": 8.74, "B2GP-PLYP-D3(BJ)": 8.69, "CCSD(T)": 8.82}, {"member": "e⁻ + PH(NEtMe)2 → P(NEtMe)2⁺ + H + 2 e⁻ (X = NEtMe, ethylmethylamido)", "ωB97M-V": 8.52, "PBE0-D3(BJ)": 8.49, "r²SCAN-D4": 8.44, "B2GP-PLYP-D3(BJ)": 8.4, "CCSD(T)": 8.53}, {"member": "e⁻ + PH(NEt2)2 → P(NEt2)2⁺ + H + 2 e⁻ (X = NEt2, diethylamido)", "ωB97M-V": 8.41, "PBE0-D3(BJ)": 8.37, "r²SCAN-D4": 8.32, "B2GP-PLYP-D3(BJ)": 8.26}], "agreement": {"margin": 0.05, "all methods": {"on_each_member's_sign": {"agree": 7, "disagree": 0}, "on_each_pair's_order": {"agree": 21, "disagree": 0}}, "PBE0-D3(BJ) against ωB97M-V": {"on_each_member's_sign": {"agree": 7, "disagree": 0}, "on_each_pair's_order": {"agree": 21, "disagree": 0}, "mean_difference": 0.0186, "mean_absolute_difference_as_percent_of_the_mean_size": 0.5, "mean_absolute_difference_in_changes_between_members_as_percent_of_their_mean_size": 4.1}, "r²SCAN-D4 against ωB97M-V": {"on_each_member's_sign": {"agree": 7, "disagree": 0}, "on_each_pair's_order": {"agree": 21, "disagree": 0}, "mean_difference": 0.0, "mean_absolute_difference_as_percent_of_the_mean_size": 0.8, "mean_absolute_difference_in_changes_between_members_as_percent_of_their_mean_size": 6.2}, "B2GP-PLYP-D3(BJ) against ωB97M-V": {"on_each_member's_sign": {"agree": 7, "disagree": 0}, "on_each_pair's_order": {"agree": 21, "disagree": 0}, "mean_difference": -0.05, "mean_absolute_difference_as_percent_of_the_mean_size": 0.7, "mean_absolute_difference_in_changes_between_members_as_percent_of_their_mean_size": 5.2}, "CCSD(T) against ωB97M-V": {"on_each_member's_sign": {"agree": 6, "disagree": 0}, "on_each_pair's_order": {"agree": 15, "disagree": 0}, "mean_difference": 0.0817, "mean_absolute_difference_as_percent_of_the_mean_size": 0.8, "mean_absolute_difference_in_changes_between_members_as_percent_of_their_mean_size": 4.2}}}, {"quantity": "the threshold at 0 K of dissociative attachment, with the electron on what remains, in eV", "methods_and_checks": ["A threshold is the least energy that an electron has to bring for the parts at rest, with no barrier or resonance calculated, and a negative one means that the step gives out energy. Single points in PySCF, in a triple-zeta basis with diffuse functions (quadruple zeta for CCSD(T)), on ωB97X-D3(BJ) structures, with a shared spin–orbit shift and, unless the value is vertical, zero-point energy. A member may never have been made. Each ion has the lowest form that any start reached. Other isomers weren't searched for, and may lie lower. Thresholds of attachment aren't checked against measurements."], "members": [{"member": "e⁻ + PHMe2 → PMe2⁻ + H (X = Me)", "ωB97M-V": 2.79, "PBE0-D3(BJ)": 2.76, "r²SCAN-D4": 2.76, "B2GP-PLYP-D3(BJ)": 2.77, "CCSD(T)": 2.75}, {"member": "e⁻ + PHF2 → PF2⁻ + H (X = F)", "ωB97M-V": 2.39, "PBE0-D3(BJ)": 2.36, "r²SCAN-D4": 2.42, "B2GP-PLYP-D3(BJ)": 2.41, "CCSD(T)": 2.44}, {"member": "e⁻ + PHCl2 → PCl2⁻ + H (X = Cl)", "ωB97M-V": 1.44, "PBE0-D3(BJ)": 1.42, "r²SCAN-D4": 1.47, "B2GP-PLYP-D3(BJ)": 1.42, "CCSD(T)": 1.43}, {"member": "e⁻ + PHBr2 → PBr2⁻ + H (X = Br)", "ωB97M-V": 1.22, "PBE0-D3(BJ)": 1.21, "r²SCAN-D4": 1.26, "B2GP-PLYP-D3(BJ)": 1.2, "CCSD(T)": 1.19}, {"member": "e⁻ + PH(NHMe)2 → P(NHMe)2⁻ + H (X = NHMe, methylamido)", "ωB97M-V": 2.77, "PBE0-D3(BJ)": 2.73, "r²SCAN-D4": 2.72, "B2GP-PLYP-D3(BJ)": 2.75, "CCSD(T)": 2.73}, {"member": "e⁻ + PH(NEtMe)2 → P(NEtMe)2⁻ + H (X = NEtMe, ethylmethylamido)", "ωB97M-V": 2.65, "PBE0-D3(BJ)": 2.59, "r²SCAN-D4": 2.58, "B2GP-PLYP-D3(BJ)": 2.64, "CCSD(T)": 2.63}, {"member": "e⁻ + PH(NEt2)2 → P(NEt2)2⁻ + H (X = NEt2, diethylamido)", "ωB97M-V": 2.61, "PBE0-D3(BJ)": 2.57, "r²SCAN-D4": 2.53, "B2GP-PLYP-D3(BJ)": 2.6}], "agreement": {"margin": 0.05, "all methods": {"on_each_member's_sign": {"agree": 7, "disagree": 0}, "on_each_pair's_order": {"agree": 19, "disagree": 0, "too_close_to_tell": 2}}, "PBE0-D3(BJ) against ωB97M-V": {"on_each_member's_sign": {"agree": 7, "disagree": 0}, "on_each_pair's_order": {"agree": 19, "disagree": 0, "too_close_to_tell": 2}, "mean_difference": -0.0329, "mean_absolute_difference_as_percent_of_the_mean_size": 1.4, "mean_absolute_difference_in_changes_between_members_as_percent_of_their_mean_size": 2.6}, "r²SCAN-D4 against ωB97M-V": {"on_each_member's_sign": {"agree": 7, "disagree": 0}, "on_each_pair's_order": {"agree": 19, "disagree": 0, "too_close_to_tell": 2}, "mean_difference": -0.0186, "mean_absolute_difference_as_percent_of_the_mean_size": 2.1, "mean_absolute_difference_in_changes_between_members_as_percent_of_their_mean_size": 8.4}, "B2GP-PLYP-D3(BJ) against ωB97M-V": {"on_each_member's_sign": {"agree": 7, "disagree": 0}, "on_each_pair's_order": {"agree": 19, "disagree": 0, "too_close_to_tell": 2}, "mean_difference": -0.0114, "mean_absolute_difference_as_percent_of_the_mean_size": 0.8, "mean_absolute_difference_in_changes_between_members_as_percent_of_their_mean_size": 2.0}, "CCSD(T) against ωB97M-V": {"on_each_member's_sign": {"agree": 6, "disagree": 0}, "on_each_pair's_order": {"agree": 14, "disagree": 0, "too_close_to_tell": 1}, "mean_difference": -0.015, "mean_absolute_difference_as_percent_of_the_mean_size": 1.4, "mean_absolute_difference_in_changes_between_members_as_percent_of_their_mean_size": 4.5}}}]}